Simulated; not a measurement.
{"material": "amorphous SiO₂/largely crystalline HfO₂ with an oxide layer of 50% Ra and 50% Yb", "family": "dipole layers between amorphous silica and largely crystalline hafnia", "design": {"dopant": "Yb", "codopant": "Ra", "share": 50}, "added_cations_1e14_per_cm2": {"Ra": 3.63, "Yb": 3.63}, "method": "Learned potentials made this structure. NEP89 quenched the two films, and PET-MAD relaxed them, and then, with every mass set to 25 u, melted the middle of the stack at 5000 K, held it at 3200 K for 4.5 ps, cooled it to 1400 K in 9 ps and then to 100 K, and relaxed it. r²SCAN in VASP at 420 eV (PAW, Γ point, dipole correction) then relaxed it for up to 12 steps, towards 0.12 eV/Å. Atoms tagged 0 stayed where the potentials put them, and those tagged 2 moved as one body. A threshold shift is the vacuum step of a blank, which is the same stack with a layer of HfO₂, less this stack's. The learned potential is poor for open 4f shells, so it melted Lu in place of Yb, and only the DFT relaxation tells the two apart. There Yb is trivalent, with its 4f electrons held in the core, so their levels are left out of the gap. Our DFT code has no PAW file of Eu, Gd or Yb with 4f in the core, so VASP calculated these cells. The undoped ones are our DFT code's.", "check_against_measurements": "This method missed its check: for six elements, differences between mean shifts were 0.32 V off, where 0.25 was allowed and predicting no change gives 0.44. That supports a large change's direction, and not its size. The other quantities are unchecked. No measured shift was compared for Ra. No measured shift was compared for Yb.", "limits": "There is no silicon channel, gate metal or fixed charge, and the layer was put at the interface by hand. The potentials have no explicit long-range electrostatics. PET-MAD's energies favour large dipoles more than r²SCAN's do, so it probably exaggerates differences between layers. The slab's free faces can set its gap. The melt's height is fixed by an assumed volume for each oxide, which the added thickness mostly repeats.", "note": "This is one small glass. Its step scatters from glass to glass by 0.6 to 1.2 V, depending on the layer, so only the mean of many is a prediction. A state's shares are of its weight inside VASP's PAW spheres, and another division would give other shares.", "zero_of_the_shifts": "The blank only adds HfO₂ to HfO₂, which should shift nothing, yet its vacuum step lies 0.26 ± 0.05 V from that of the stack with no layer, for an unknown cause. So the zero of these shifts is unsure by about that much, and those from the blank were mostly more negative than the measured ones.", "threshold_shift_of_all_cells_V": {"mean": -0.791, "standard_error": 0.085, "cells": 128, "mean_from_the_stack_with_no_layer": -0.526}, "r2SCAN": {"vacuum_step_hafnia_less_silica_eV": 1.604, "slab_gap_eV": 2.645, "highest_filled_state_shares": {"O": 0.94, "Si": 0.0, "Hf": 0.06, "Yb": 0.0, "Ra": 0.0}, "lowest_empty_state_shares": {"O": 0.54, "Si": 0.46, "Hf": 0.0, "Yb": 0.0, "Ra": 0.0}, "threshold_shift_V": -3.395, "largest_force_left_eV_per_angstrom": 0.211, "dopants": {"Ra": {"effective_coordination_number": 6.67, "oxygen_bond_angstrom": 2.848, "share_of_its_oxygens_on_Si": 0.29, "share_of_its_oxygens_on_Hf": 0.81}, "Yb": {"effective_coordination_number": 5.61, "oxygen_bond_angstrom": 2.202, "share_of_its_oxygens_on_Si": 0.35, "share_of_its_oxygens_on_Hf": 0.6}}, "Si_O_Si_bridges": 42, "oxygens_on_one_Si": 11, "O_O_bonds": 0}, "structure_from_the_learned_potentials": {"cell_angstrom": [10.5, 10.5, 30.0], "elements": "O O Si O Si O Si O O O O Si O Si O O Si O O O O O O Si O O O O Si O O O Si Si Si O O Si O O Si O Si O O Si Si O O Si O Si Si O Si Si O O O O O O O O O O O Si O O Si Si Hf O O Hf O Hf Hf O O O O O O Hf O Hf O O O O O Hf Hf O Hf Hf O O Hf Hf O O Hf Hf Hf O O Hf O Hf O O O O O O Hf Hf O O O Hf O Hf O O O O O O O O O O O O Hf O O O Hf Hf Yb O O O Ra Yb O O Ra Yb O Ra O Yb Ra O O O", "tags": "111000110001001010101111110011110111101001001100010100001011100110110101222222112212222211212222122111211211212111222212121211211121111121121121111111111111111111", "positions_angstrom": [[7.202, 2.817, 10.616], [3.451, 5.88, 10.025], [2.876, 7.288, 10.577], [10.055, 2.446, 9.243], [4.059, 4.326, 6.293], [10.076, 6.903, 8.085], [4.084, 7.999, 13.284], [0.919, 5.907, 15.742], [9.13, 8.247, 6.206], [6.52, 6.773, 8.048], [8.006, 0.011, 6.138], [3.652, 9.886, 11.253], [5.602, 4.932, 6.227], [1.937, 6.441, 5.985], [1.335, 7.417, 10.032], [5.473, 0.71, 6.876], [8.937, 5.079, 12.368], [7.048, 4.171, 8.28], [9.884, 5.286, 13.659], [9.766, 10.467, 7.991], [8.863, 0.383, 10.405], [6.133, 7.855, 10.611], [4.272, 0.726, 10.568], [3.936, 1.848, 9.476], [5.346, 2.316, 8.826], [0.946, 2.714, 11.521], [3.003, 5.303, 5.447], [2.064, 6.485, 7.61], [10.081, 6.365, 14.906], [7.897, 3.921, 12.871], [1.254, 4.416, 9.393], [8.09, 6.43, 12.05], [3.913, 1.186, 6.72], [7.688, 7.789, 11.295], [6.784, 2.843, 9.094], [4.565, 9.359, 12.502], [5.098, 6.872, 13.621], [9.46, 9.825, 6.501], [9.66, 4.556, 11.004], [7.665, 1.368, 8.333], [1.809, 9.397, 6.243], [8.312, 7.86, 9.776], [6.841, 5.403, 7.225], [6.835, 9.361, 8.252], [8.849, 6.396, 15.993], [0.258, 3.512, 10.35], [6.793, 7.977, 9.107], [0.389, 10.054, 5.717], [3.007, 0.001, 6.01], [5.063, 1.95, 14.28], [3.948, 2.685, 6.001], [2.869, 4.556, 9.259], [1.074, 7.456, 8.446], [0.328, 6.162, 5.68], [9.141, 1.09, 9.007], [9.542, 6.713, 6.558], [5.6, 9.719, 18.714], [3.537, 4.511, 7.774], [4.797, 3.077, 15.439], [5.673, 2.609, 12.886], [3.617, 8.67, 10.126], [3.166, 1.264, 8.165], [1.465, 8.93, 7.805], [10.191, 0.075, 12.781], [2.194, 10.223, 11.811], [2.218, 7.992, 5.481], [8.063, 9.107, 12.15], [7.152, 2.635, 12.263], [8.254, 5.712, 6.445], [3.373, 3.221, 10.078], [6.946, 0.243, 7.382], [8.804, 0.052, 12.002], [9.791, 8.849, 24.115], [2.787, 2.351, 22.547], [8.036, 4.755, 24.542], [8.04, 0.941, 23.027], [9.786, 2.354, 22.544], [4.538, 0.941, 23.03], [5.953, 10.337, 16.594], [7.623, 1.371, 20.745], [2.788, 7.599, 22.53], [1.039, 9.993, 24.547], [9.038, 8.826, 19.344], [8.042, 9.998, 24.548], [9.79, 5.072, 22.728], [6.29, 8.85, 24.119], [6.288, 10.326, 22.738], [1.041, 6.187, 23.01], [9.882, 3.704, 17.328], [0.258, 8.895, 17.233], [4.536, 9.997, 24.553], [1.066, 6.284, 20.916], [9.794, 7.6, 22.528], [2.79, 3.605, 24.128], [6.289, 3.608, 24.123], [8.037, 2.312, 24.499], [2.566, 7.538, 20.273], [9.788, 3.606, 24.126], [9.791, 10.326, 22.732], [4.006, 0.526, 16.862], [4.921, 7.753, 18.271], [0.76, 4.991, 17.607], [4.54, 2.31, 24.504], [4.817, 4.401, 20.613], [6.344, 5.794, 19.99], [1.039, 0.94, 23.026], [0.634, 10.176, 18.875], [4.44, 2.513, 18.828], [1.039, 7.551, 24.486], [9.857, 7.326, 20.424], [1.04, 4.749, 24.544], [3.743, 0.553, 19.137], [4.723, 0.955, 20.851], [2.692, 3.948, 16.982], [6.289, 5.073, 22.722], [8.042, 7.557, 24.481], [6.284, 2.352, 22.543], [2.791, 5.07, 22.73], [3.54, 4.393, 18.915], [8.04, 6.19, 23.008], [1.46, 10.354, 14.758], [4.541, 4.754, 24.544], [7.15, 3.976, 19.516], [2.789, 8.848, 24.118], [1.965, 0.762, 19.966], [2.743, 2.107, 16.109], [1.035, 2.306, 24.5], [6.959, 7.172, 18.498], [7.782, 9.363, 16.805], [6.063, 0.805, 14.821], [6.291, 7.603, 22.529], [1.596, 4.132, 19.268], [2.748, 6.415, 18.594], [6.924, 1.311, 17.581], [1.623, 0.804, 17.311], [8.142, 6.242, 20.887], [4.543, 7.556, 24.481], [0.914, 8.739, 20.332], [5.908, 2.594, 20.464], [2.789, 10.324, 22.734], [10.007, 6.365, 18.6], [3.078, 9.016, 18.755], [4.54, 6.189, 23.009], [8.902, 7.861, 17.453], [1.15, 8.905, 13.298], [1.263, 2.572, 14.914], [4.65, 7.119, 20.366], [2.832, 7.348, 12.203], [7.148, 4.052, 16.781], [1.554, 1.454, 13.084], [9.632, 0.893, 18.725], [4.744, 8.498, 16.47], [3.344, 5.286, 14.648], [2.525, 9.337, 16.348], [2.961, 8.26, 14.448], [9.785, 3.211, 20.085], [5.145, 5.526, 18.147], [7.673, 0.018, 19.147], [9.727, 0.998, 15.896], [10.231, 7.802, 14.252], [7.908, 1.267, 12.623], [3.526, 1.517, 14.029]]}, "structure_after_r2SCAN": {"cell_angstrom": [10.5, 10.5, 30.0], "elements": "O O Si O Si O Si O O O O Si O Si O O Si O O O O O O Si O O O O Si O O O Si Si Si O O Si O O Si O Si O O Si Si O O Si O Si Si O Si Si O O O O O O O O O O O Si O O Si Si Hf O O Hf O Hf Hf O O O O O O Hf O Hf O O O O O Hf Hf O Hf Hf O O Hf Hf O O Hf Hf Hf O O Hf O Hf O O O O O O Hf Hf O O O Hf O Hf O O O O O O O O O O O O Hf O O O Hf Hf Yb O O O Ra Yb O O Ra Yb O Ra O Yb Ra O O O", "tags": "111000110001001010101111110011110111101001001100010100001011100110110101222222112212222211212222122111211211212111222212121211211121111121121121111111111111111111", "positions_angstrom": [[7.225, 2.783, 10.582], [3.448, 5.842, 10.018], [2.873, 7.256, 10.573], [10.055, 2.446, 9.243], [4.059, 4.326, 6.293], [10.076, 6.903, 8.085], [4.024, 7.88, 13.32], [0.835, 5.967, 15.632], [9.13, 8.247, 6.206], [6.52, 6.773, 8.048], [8.006, 0.011, 6.138], [3.658, 9.819, 11.26], [5.602, 4.932, 6.227], [1.937, 6.441, 5.985], [1.334, 7.386, 10.016], [5.473, 0.71, 6.876], [8.874, 5.038, 12.339], [7.048, 4.171, 8.28], [9.831, 5.164, 13.622], [9.766, 10.467, 7.991], [8.793, 0.345, 10.36], [6.114, 7.814, 10.589], [4.306, 0.646, 10.54], [3.947, 1.802, 9.5], [5.341, 2.302, 8.817], [0.967, 2.734, 11.523], [3.003, 5.303, 5.447], [2.064, 6.485, 7.61], [9.991, 6.35, 14.789], [7.791, 3.92, 12.817], [1.253, 4.398, 9.387], [8.062, 6.405, 12.009], [3.913, 1.186, 6.72], [7.655, 7.776, 11.303], [6.775, 2.838, 9.088], [4.532, 9.224, 12.502], [4.989, 6.696, 13.59], [9.46, 9.825, 6.501], [9.615, 4.529, 10.97], [7.665, 1.368, 8.333], [1.809, 9.397, 6.243], [8.305, 7.877, 9.78], [6.841, 5.403, 7.225], [6.835, 9.361, 8.252], [8.757, 6.482, 15.842], [0.246, 3.508, 10.36], [6.793, 7.977, 9.107], [0.389, 10.054, 5.717], [3.007, 0.001, 6.01], [4.977, 1.851, 14.139], [3.948, 2.685, 6.001], [2.868, 4.52, 9.266], [1.074, 7.456, 8.446], [0.328, 6.162, 5.68], [9.141, 1.09, 9.007], [9.542, 6.713, 6.558], [5.528, 9.736, 18.582], [3.537, 4.511, 7.774], [4.634, 3.019, 15.24], [5.602, 2.521, 12.742], [3.626, 8.618, 10.1], [3.166, 1.264, 8.165], [1.465, 8.93, 7.805], [10.192, 0.018, 12.635], [2.173, 10.159, 11.726], [2.218, 7.992, 5.481], [7.97, 9.114, 12.138], [7.109, 2.599, 12.228], [8.254, 5.712, 6.445], [3.383, 3.188, 10.074], [6.946, 0.243, 7.382], [8.761, 0.029, 11.97], [9.704, 8.838, 23.95], [2.7, 2.341, 22.381], [7.949, 4.745, 24.377], [7.952, 0.931, 22.862], [9.698, 2.343, 22.378], [4.451, 0.931, 22.865], [5.905, 10.347, 16.5], [7.522, 1.393, 20.592], [2.7, 7.589, 22.365], [0.952, 9.983, 24.382], [8.94, 8.8, 19.221], [7.955, 9.987, 24.383], [9.702, 5.062, 22.562], [6.202, 8.84, 23.954], [6.2, 10.316, 22.572], [0.953, 6.177, 22.845], [9.826, 3.753, 17.136], [0.201, 8.922, 17.113], [4.448, 9.987, 24.387], [0.98, 6.287, 20.772], [9.707, 7.589, 22.362], [2.702, 3.594, 23.963], [6.201, 3.598, 23.958], [7.95, 2.301, 24.334], [2.477, 7.542, 20.136], [9.7, 3.596, 23.96], [9.703, 10.316, 22.566], [3.961, 0.535, 16.713], [4.859, 7.757, 18.144], [0.704, 5.016, 17.492], [4.453, 2.299, 24.338], [4.716, 4.388, 20.483], [6.253, 5.797, 19.859], [0.952, 0.93, 22.86], [0.58, 10.186, 18.774], [4.302, 2.513, 18.663], [0.952, 7.541, 24.32], [9.775, 7.302, 20.278], [0.952, 4.739, 24.378], [3.651, 0.556, 19.028], [4.63, 0.956, 20.7], [2.629, 4.015, 16.85], [6.202, 5.063, 22.557], [7.954, 7.547, 24.316], [6.197, 2.342, 22.378], [2.704, 5.06, 22.564], [3.443, 4.412, 18.806], [7.952, 6.18, 22.843], [1.338, 10.318, 14.677], [4.453, 4.744, 24.379], [7.018, 3.986, 19.376], [2.701, 8.838, 23.953], [1.888, 0.723, 19.893], [2.753, 2.159, 16.115], [0.947, 2.296, 24.335], [6.866, 7.176, 18.376], [7.741, 9.411, 16.705], [6.037, 0.784, 14.714], [6.204, 7.592, 22.364], [1.507, 4.136, 19.122], [2.636, 6.423, 18.481], [6.841, 1.332, 17.484], [1.617, 0.838, 17.262], [8.062, 6.223, 20.732], [4.455, 7.546, 24.316], [0.82, 8.717, 20.174], [5.817, 2.596, 20.307], [2.702, 10.314, 22.569], [9.936, 6.388, 18.444], [2.999, 9.032, 18.611], [4.452, 6.178, 22.843], [8.864, 7.91, 17.332], [1.105, 8.87, 13.239], [1.386, 2.628, 14.794], [4.553, 7.124, 20.223], [2.767, 7.278, 12.182], [6.954, 4.146, 16.663], [1.522, 1.374, 13.095], [9.566, 0.872, 18.633], [4.705, 8.533, 16.359], [2.949, 5.034, 14.258], [2.474, 9.367, 16.261], [2.866, 8.197, 14.418], [9.623, 3.283, 19.96], [5.038, 5.546, 18.054], [7.617, 0.018, 19.031], [9.614, 1.192, 15.946], [10.132, 7.672, 13.914], [7.931, 1.275, 12.599], [3.512, 1.317, 13.797]]}, "run_times": ["melt and quench of 2 cells with the learned potential PET-MAD, 64 runs (162 atoms): 2,057 to 6,083 s each on 4 vCPUs (AMD EPYC, Intel Xeon).", "r²SCAN relaxation in VASP, 128 runs (162 atoms): 1,213 to 7,098 s each on 16 vCPUs (AMD EPYC, Intel Xeon).", "HSE06 single point in VASP, 4 runs (162 atoms): 1,849 to 2,240 s each on 16 vCPUs (AMD EPYC, Intel Xeon)."]}